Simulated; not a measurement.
{"material": "amorphous Ga₀.₇La₀.₃O₁.₂₉N₀.₁₄ on GaN", "family": "amorphous insulators on GaN and silicon carbide", "design": {"channel": "GaN", "host": "Ga", "guest": "La", "share": 0.3, "nitrogen": 0.1}, "what": "one periodic stack of amorphous Ga₀.₇La₀.₃O₁.₂₉N₀.₁₄ and GaN(0001), with two interfaces", "formula": "Ga155La15H18N128O72", "method": "Quenched from the melt with the learned potential PET-MAD, and partly relaxed in r²SCAN with the channel's inner planes held. The barriers use this stack's line-up, HSE06 edges for the channel, and dielectric-dependent PBE0 edges for the vibrating glass. The channel is two mirrored halves, whose backs are capped with hydrogen and face each other across a gap.", "check_against_measurements": {"summary": "Barriers for holes were compared with 18 photoemission values from three groups, mostly of simple oxides on GaN. A change of insulator within one group's values was 0.63 eV off, against 1.03 eV for predicting no change, but among the metal oxides alone it was hardly better than predicting no change. Barriers for electrons failed the same check (1.6 eV off, no better than no change), and oxynitrides, the interface's own dipole and the other properties are unchecked.", "properties": {"barrier for holes": {"bar": "missed, with an error in a change of 0.63 eV, where 0.5 was allowed and predicting no change gives 1.03", "least_change_taken_as_resolved": "0.65 eV"}}, "failed": {"barrier for electrons": "an error in a change of 1.63 eV, against a bar of 0.50 and 1.60 for predicting no change"}}, "known_limit": "Against 12 measured cases on GaN and SiC, ten of this method's conduction edges were within about 0.8 eV, as often high as low. MgO's was about 3 eV too low, and that of an oxide of Al and Ti 1.5 eV too high. So a change in the barrier for electrons between insulators was no better than predicting none.", "caveats": ["By our own rule, a cell is partly crystallised if its cations' strongest Bragg peak is over half a perfect crystal's. Glassy ones have 0.15 to 0.4 of it, and some lie between.", "The hybrid's gaps of these glasses can miss those of real films by about 2 eV either way. Silica's is 9.9 eV against a measured 8.9 (Afanas'ev and Stesmans, 2000), and MgO's barriers on GaN are 2.3 eV for holes and 0.1 for electrons, against a measured 1.2 and 2.8 (Supardan and colleagues, 2019)."], "against_photoemission": "This very pair wasn't compared. In the check's Ga₂O₃ on GaN, the insulator's conduction edge over the channel's valence edge is 0.38 eV below one group's measured value, and the barrier for holes is within 0.1 eV of one group's measured value. Nitrogen moves the valence edge, and this design may miss by another amount.", "quench_ps": 14.1, "partly_crystallised": false, "strongest_bragg_peak_of_the_cations": 0.217, "barriers_ev": {"electrons": 0.732, "holes": 0.77}, "r2scan_gap_at_one_k_point_ev": 2.052, "largest_force_left_ev_angstrom": 0.094, "structure_from_learned_potential": {"lattice_angstrom": [[9.567, 5.524, 0.0], [-9.567, 5.524, 0.0], [0.0, 0.0, 48.094]], "sites_fractional": [["Ga", 0.0029, 0.5023, 0.5839], ["Ga", 0.1685, 0.831, 0.5815], ["Ga", 0.0013, 0.9946, 0.5856], ["Ga", 0.1659, 0.3284, 0.5813], ["Ga", 0.3334, 0.664, 0.5851], ["Ga", 0.3346, 0.1665, 0.582], ["Ga", 0.4976, 0.5007, 0.5852], ["Ga", 0.6662, 0.8344, 0.5843], ["Ga", 0.5007, 0.999, 0.5813], ["Ga", 0.6666, 0.3314, 0.5821], ["Ga", 0.8261, 0.6578, 0.5852], ["Ga", 0.8347, 0.1657, 0.5821], ["N", 0.1695, 0.665, 0.5696], ["N", 0.3348, 0.0005, 0.5691], ["N", 0.1652, 0.161, 0.5697], ["N", 0.3332, 0.4977, 0.5701], ["N", 0.4982, 0.8302, 0.5702], ["N", 0.5006, 0.3351, 0.5705], ["N", 0.6653, 0.667, 0.5711], ["N", 0.8363, 0.9984, 0.571], ["N", 0.6673, 0.1656, 0.5692], ["N", 0.834, 0.4986, 0.5699], ["N", 0.9954, 0.8257, 0.5713], ["N", 0.0001, 0.3324, 0.5696], ["Ga", 0.1674, 0.6659, 0.5294], ["Ga", 0.3337, 0.0002, 0.5288], ["Ga", 0.166, 0.1653, 0.5293], ["Ga", 0.334, 0.5003, 0.5296], ["Ga", 0.4994, 0.832, 0.5296], ["Ga", 0.5003, 0.3344, 0.5295], ["Ga", 0.6667, 0.6667, 0.5302], ["Ga", 0.8342, 0.9995, 0.5299], ["Ga", 0.667, 0.1668, 0.5288], ["Ga", 0.8341, 0.5006, 0.5295], ["Ga", 0.9986, 0.832, 0.5301], ["Ga", 0.0, 0.3337, 0.5292], ["N", 0.0, 0.5, 0.5161], ["N", 0.1667, 0.8333, 0.5161], ["N", 0.0, 0.0, 0.5161], ["N", 0.1667, 0.3333, 0.5161], ["N", 0.3333, 0.6667, 0.5161], ["N", 0.3333, 0.1667, 0.5161], ["N", 0.5, 0.5, 0.5161], ["N", 0.6667, 0.8333, 0.5161], ["N", 0.5, 0.0, 0.5161], ["N", 0.6667, 0.3333, 0.5161], ["N", 0.8333, 0.6667, 0.5161], ["N", 0.8333, 0.1667, 0.5161], ["Ga", 0.0, 0.5, 0.4754], ["Ga", 0.1667, 0.8333, 0.4754], ["Ga", 0.0, 0.0, 0.4754], ["Ga", 0.1667, 0.3333, 0.4754], ["Ga", 0.3333, 0.6667, 0.4754], ["Ga", 0.3333, 0.1667, 0.4754], ["Ga", 0.5, 0.5, 0.4754], ["Ga", 0.6667, 0.8333, 0.4754], ["Ga", 0.5, 0.0, 0.4754], ["Ga", 0.6667, 0.3333, 0.4754], ["Ga", 0.8333, 0.6667, 0.4754], ["Ga", 0.8333, 0.1667, 0.4754], ["N", 0.1667, 0.6667, 0.4621], ["N", 0.3333, 1.0, 0.4621], ["N", 0.1667, 0.1667, 0.4621], ["N", 0.3333, 0.5, 0.4621], ["N", 0.5, 0.8333, 0.4621], ["N", 0.5, 0.3333, 0.4621], ["N", 0.6667, 0.6667, 0.4621], ["N", 0.8333, 1.0, 0.4621], ["N", 0.6667, 0.1667, 0.4621], ["N", 0.8333, 0.5, 0.4621], ["N", 0.0, 0.8333, 0.4621], ["N", 1.0, 0.3333, 0.4621], ["Ga", 0.1667, 0.6667, 0.4214], ["Ga", 0.3333, 1.0, 0.4214], ["Ga", 0.1667, 0.1667, 0.4214], ["Ga", 0.3333, 0.5, 0.4214], ["Ga", 0.5, 0.8333, 0.4214], ["Ga", 0.5, 0.3333, 0.4214], ["Ga", 0.6667, 0.6667, 0.4214], ["Ga", 0.8333, 1.0, 0.4214], ["Ga", 0.6667, 0.1667, 0.4214], ["Ga", 0.8333, 0.5, 0.4214], ["Ga", 0.0, 0.8333, 0.4214], ["Ga", 1.0, 0.3333, 0.4214], ["N", 0.0, 0.5, 0.4081], ["N", 0.1667, 0.8333, 0.4081], ["N", 0.0, 0.0, 0.4081], ["N", 0.1667, 0.3333, 0.4081], ["N", 0.3333, 0.6667, 0.4081], ["N", 0.3333, 0.1667, 0.4081], ["N", 0.5, 0.5, 0.4081], ["N", 0.6667, 0.8333, 0.4081], ["N", 0.5, 0.0, 0.4081], ["N", 0.6667, 0.3333, 0.4081], ["N", 0.8333, 0.6667, 0.4081], ["N", 0.8333, 0.1667, 0.4081], ["Ga", 0.0, 0.5, 0.3674], ["Ga", 0.1667, 0.8333, 0.3674], ["Ga", 0.0, 0.0, 0.3674], ["Ga", 0.1667, 0.3333, 0.3674], ["Ga", 0.3333, 0.6667, 0.3674], ["Ga", 0.3333, 0.1667, 0.3674], ["Ga", 0.5, 0.5, 0.3674], ["Ga", 0.6667, 0.8333, 0.3674], ["Ga", 0.5, 0.0, 0.3674], ["Ga", 0.6667, 0.3333, 0.3674], ["Ga", 0.8333, 0.6667, 0.3674], ["Ga", 0.8333, 0.1667, 0.3674], ["N", 0.1667, 0.6667, 0.3541], ["N", 0.3333, 1.0, 0.3541], ["N", 0.1667, 0.1667, 0.3541], ["N", 0.3333, 0.5, 0.3541], ["N", 0.5, 0.8333, 0.3541], ["N", 0.5, 0.3333, 0.3541], ["N", 0.6667, 0.6667, 0.3541], ["N", 0.8333, 1.0, 0.3541], ["N", 0.6667, 0.1667, 0.3541], ["N", 0.8333, 0.5, 0.3541], ["N", 0.0, 0.8333, 0.3541], ["N", 1.0, 0.3333, 0.3541], ["H", 0.3333, 1.0, 0.3329], ["H", 0.1667, 0.1667, 0.3329], ["H", 0.3333, 0.5, 0.3329], ["H", 0.5, 0.8333, 0.3329], ["H", 0.6667, 0.6667, 0.3329], ["H", 0.6667, 0.1667, 0.3329], ["H", 0.8333, 0.5, 0.3329], ["H", 0.0, 0.8333, 0.3329], ["H", 1.0, 0.3333, 0.3329], ["Ga", 0.9991, 0.5001, 0.0038], ["Ga", 0.1696, 0.8333, 0.0006], ["Ga", 0.0, 0.9982, 0.0003], ["Ga", 0.1666, 0.3297, 0.003], ["Ga", 0.3307, 0.6674, 0.9992], ["Ga", 0.3364, 0.1661, 0.9986], ["Ga", 0.4978, 0.4971, 0.9993], ["Ga", 0.6657, 0.8283, 0.0013], ["Ga", 0.505, 0.0016, 0.0013], ["Ga", 0.6677, 0.3318, 0.9979], ["Ga", 0.8336, 0.6629, 0.9999], ["Ga", 0.8383, 0.168, 0.9999], ["N", 0.169, 0.6689, 0.0142], ["N", 0.3365, 0.001, 0.0132], ["N", 0.1671, 0.1623, 0.0135], ["N", 0.3338, 0.5016, 0.0132], ["N", 0.4986, 0.8298, 0.0134], ["N", 0.5008, 0.3331, 0.0123], ["N", 0.6651, 0.661, 0.0131], ["N", 0.8337, 0.9971, 0.0134], ["N", 0.6719, 0.1694, 0.0135], ["N", 0.8303, 0.4978, 0.0137], ["N", 0.0008, 0.8314, 0.013], ["N", 0.0009, 0.3318, 0.0145], ["Ga", 0.1679, 0.6677, 0.0546], ["Ga", 0.3339, 0.0006, 0.0539], ["Ga", 0.167, 0.1653, 0.0542], ["Ga", 0.3343, 0.501, 0.054], ["Ga", 0.4995, 0.8326, 0.0541], ["Ga", 0.5004, 0.3331, 0.0533], ["Ga", 0.6663, 0.6654, 0.0539], ["Ga", 0.8336, 0.9999, 0.0541], ["Ga", 0.668, 0.1678, 0.0538], ["Ga", 0.8317, 0.4993, 0.0541], ["Ga", 1.0, 0.8329, 0.0538], ["Ga", 0.9996, 0.3323, 0.0548], ["N", 0.0, 0.5, 0.0673], ["N", 0.1667, 0.8333, 0.0673], ["N", 0.0, 0.0, 0.0673], ["N", 0.1667, 0.3333, 0.0673], ["N", 0.3333, 0.6667, 0.0673], ["N", 0.3333, 0.1667, 0.0673], ["N", 0.5, 0.5, 0.0673], ["N", 0.6667, 0.8333, 0.0673], ["N", 0.5, 0.0, 0.0673], ["N", 0.6667, 0.3333, 0.0673], ["N", 0.8333, 0.6667, 0.0673], ["N", 0.8333, 0.1667, 0.0673], ["Ga", 0.0, 0.5, 0.108], ["Ga", 0.1667, 0.8333, 0.108], ["Ga", 0.0, 0.0, 0.108], ["Ga", 0.1667, 0.3333, 0.108], ["Ga", 0.3333, 0.6667, 0.108], ["Ga", 0.3333, 0.1667, 0.108], ["Ga", 0.5, 0.5, 0.108], ["Ga", 0.6667, 0.8333, 0.108], ["Ga", 0.5, 0.0, 0.108], ["Ga", 0.6667, 0.3333, 0.108], ["Ga", 0.8333, 0.6667, 0.108], ["Ga", 0.8333, 0.1667, 0.108], ["N", 0.1667, 0.6667, 0.1213], ["N", 0.3333, 1.0, 0.1213], ["N", 0.1667, 0.1667, 0.1213], ["N", 0.3333, 0.5, 0.1213], ["N", 0.5, 0.8333, 0.1213], ["N", 0.5, 0.3333, 0.1213], ["N", 0.6667, 0.6667, 0.1213], ["N", 0.8333, 1.0, 0.1213], ["N", 0.6667, 0.1667, 0.1213], ["N", 0.8333, 0.5, 0.1213], ["N", 0.0, 0.8333, 0.1213], ["N", 1.0, 0.3333, 0.1213], ["Ga", 0.1667, 0.6667, 0.162], ["Ga", 0.3333, 1.0, 0.162], ["Ga", 0.1667, 0.1667, 0.162], ["Ga", 0.3333, 0.5, 0.162], ["Ga", 0.5, 0.8333, 0.162], ["Ga", 0.5, 0.3333, 0.162], ["Ga", 0.6667, 0.6667, 0.162], ["Ga", 0.8333, 1.0, 0.162], ["Ga", 0.6667, 0.1667, 0.162], ["Ga", 0.8333, 0.5, 0.162], ["Ga", 0.0, 0.8333, 0.162], ["Ga", 1.0, 0.3333, 0.162], ["N", 0.0, 0.5, 0.1753], ["N", 0.1667, 0.8333, 0.1753], ["N", 0.0, 0.0, 0.1753], ["N", 0.1667, 0.3333, 0.1753], ["N", 0.3333, 0.6667, 0.1753], ["N", 0.3333, 0.1667, 0.1753], ["N", 0.5, 0.5, 0.1753], ["N", 0.6667, 0.8333, 0.1753], ["N", 0.5, 0.0, 0.1753], ["N", 0.6667, 0.3333, 0.1753], ["N", 0.8333, 0.6667, 0.1753], ["N", 0.8333, 0.1667, 0.1753], ["Ga", 0.0, 0.5, 0.216], ["Ga", 0.1667, 0.8333, 0.216], ["Ga", 0.0, 0.0, 0.216], ["Ga", 0.1667, 0.3333, 0.216], ["Ga", 0.3333, 0.6667, 0.216], ["Ga", 0.3333, 0.1667, 0.216], ["Ga", 0.5, 0.5, 0.216], ["Ga", 0.6667, 0.8333, 0.216], ["Ga", 0.5, 0.0, 0.216], ["Ga", 0.6667, 0.3333, 0.216], ["Ga", 0.8333, 0.6667, 0.216], ["Ga", 0.8333, 0.1667, 0.216], ["N", 0.1667, 0.6667, 0.2293], ["N", 0.3333, 1.0, 0.2293], ["N", 0.1667, 0.1667, 0.2293], ["N", 0.3333, 0.5, 0.2293], ["N", 0.5, 0.8333, 0.2293], ["N", 0.5, 0.3333, 0.2293], ["N", 0.6667, 0.6667, 0.2293], ["N", 0.8333, 1.0, 0.2293], ["N", 0.6667, 0.1667, 0.2293], ["N", 0.8333, 0.5, 0.2293], ["N", 0.0, 0.8333, 0.2293], ["N", 1.0, 0.3333, 0.2293], ["H", 0.3333, 1.0, 0.2505], ["H", 0.1667, 0.1667, 0.2505], ["H", 0.3333, 0.5, 0.2505], ["H", 0.5, 0.8333, 0.2505], ["H", 0.6667, 0.6667, 0.2505], ["H", 0.6667, 0.1667, 0.2505], ["H", 0.8333, 0.5, 0.2505], ["H", 0.0, 0.8333, 0.2505], ["H", 1.0, 0.3333, 0.2505], ["O", 0.5118, 0.5247, 0.745], ["O", 0.0555, 0.31, 0.7746], ["Ga", 0.1467, 0.4787, 0.9513], ["Ga", 0.6854, 0.7115, 0.8898], ["La", 0.454, 0.9417, 0.708], ["O", 0.5283, 0.8157, 0.7408], ["Ga", 0.9026, 0.1586, 0.7893], ["O", 0.1028, 0.9007, 0.7633], ["N", 0.5413, 0.9097, 0.8591], ["O", 0.6713, 0.3325, 0.9599], ["O", 0.7629, 0.8133, 0.7802], ["N", 0.6457, 0.9913, 0.6761], ["Ga", 0.7164, 0.2369, 0.7543], ["Ga", 0.5176, 0.2427, 0.8078], ["O", 0.3618, 0.7253, 0.6862], ["O", 0.0188, 0.5948, 0.8509], ["La", 0.8549, 0.4907, 0.931], ["O", 0.6949, 0.0257, 0.9126], ["La", 0.7825, 0.4626, 0.7015], ["O", 0.2313, 0.9145, 0.8527], ["Ga", 0.2499, 0.7689, 0.9358], ["O", 0.2952, 0.2097, 0.7643], ["O", 0.3193, 0.0745, 0.7198], ["O", 0.0542, 0.407, 0.9192], ["Ga", 0.0438, 0.6233, 0.8143], ["O", 0.4675, 0.4956, 0.959], ["Ga", 0.6613, 0.0145, 0.6378], ["O", 0.4045, 0.9726, 0.7639], ["O", 0.5084, 0.5081, 0.6238], ["O", 0.9986, 0.9788, 0.9599], ["La", 0.3681, 0.6112, 0.766], ["O", 0.503, 0.8039, 0.8007], ["Ga", 0.3159, 0.3203, 0.9455], ["Ga", 0.8291, 0.8177, 0.9472], ["N", 0.3306, 0.1679, 0.959], ["O", 0.1622, 0.3156, 0.6202], ["O", 0.4512, 0.5072, 0.8011], ["O", 0.3417, 0.6028, 0.8469], ["Ga", 0.949, 0.9167, 0.7691], ["O", 0.6753, 0.3372, 0.6212], ["O", 0.812, 0.169, 0.621], ["Ga", 0.3552, 0.4546, 0.8333], ["O", 0.0285, 0.9967, 0.6236], ["O", 0.3964, 0.8904, 0.9144], ["O", 0.8435, 0.8377, 0.909], ["O", 0.503, 0.0111, 0.6206], ["Ga", 0.1732, 0.1658, 0.6364], ["La", 0.6781, 0.5659, 0.7789], ["O", 0.9763, 0.2816, 0.8731], ["N", 0.0089, 0.4988, 0.6234], ["O", 0.8493, 0.1486, 0.9617], ["O", 0.8697, 0.941, 0.7347], ["O", 0.1937, 0.8412, 0.6194], ["O", 0.7312, 0.5701, 0.8871], ["O", 0.5919, 0.4204, 0.6755], ["O", 0.0135, 0.0663, 0.7939], ["O", 0.1041, 0.6768, 0.9097], ["Ga", 0.6343, 0.465, 0.6386], ["O", 0.1844, 0.8505, 0.9614], ["O", 0.4869, 0.1356, 0.8754], ["O", 0.6428, 0.6925, 0.8512], ["O", 0.1615, 0.4443, 0.6719], ["Ga", 0.6227, 0.4969, 0.8555], ["O", 0.3384, 0.1871, 0.8183], ["O", 0.6536, 0.1938, 0.7178], ["O", 0.9114, 0.6335, 0.794], ["La", 0.986, 0.1707, 0.9153], ["Ga", 0.8486, 0.7985, 0.7102], ["Ga", 0.181, 0.5953, 0.693], ["La", 0.1459, 0.5249, 0.8777], ["O", 0.0264, 0.6174, 0.6892], ["O", 0.654, 0.3857, 0.8317], ["Ga", 0.3427, 0.0016, 0.634], ["La", 0.3996, 0.3339, 0.7192], ["La", 0.0437, 0.6669, 0.7515], ["O", 0.6112, 0.3008, 0.7739], ["O", 0.0317, 0.0557, 0.8673], ["N", 0.1985, 0.1872, 0.6751], ["N", 0.3154, 0.6563, 0.9571], ["O", 0.8853, 0.3998, 0.7454], ["O", 0.293, 0.962, 0.6702], ["O", 0.9453, 0.2303, 0.7092], ["O", 0.0105, 0.507, 0.9662], ["O", 0.2369, 0.2818, 0.9111], ["O", 0.7288, 0.7186, 0.6821], ["Ga", 0.0026, 0.1748, 0.8463], ["O", 0.1767, 0.2958, 0.8281], ["Ga", 0.1125, 0.2767, 0.6908], ["La", 0.2818, 0.1644, 0.8702], ["O", 0.1708, 0.637, 0.7897], ["Ga", 0.6846, 0.9964, 0.9506], ["Ga", 0.286, 0.041, 0.7577], ["O", 0.8042, 0.6287, 0.6243], ["Ga", 0.5352, 0.8767, 0.8966], ["N", 0.6646, 0.8194, 0.9609], ["Ga", 0.7709, 0.1624, 0.692], ["Ga", 0.4166, 0.9761, 0.8519], ["Ga", 0.0427, 0.3632, 0.7394], ["Ga", 0.518, 0.7587, 0.8373], ["O", 0.0237, 0.8719, 0.6938], ["O", 0.7352, 0.3045, 0.9028], ["O", 0.8155, 0.3196, 0.671], ["O", 0.3297, 0.6321, 0.6231], ["Ga", 0.1632, 0.4791, 0.6339], ["O", 0.5336, 0.0083, 0.9635], ["O", 0.5289, 0.0844, 0.819], ["La", 0.5366, 0.7001, 0.6588], ["O", 0.1725, 0.9829, 0.9088], ["La", 0.5272, 0.1517, 0.9271], ["La", 0.0339, 0.8091, 0.8782], ["La", 0.0091, 0.7547, 0.6501], ["Ga", 0.1732, 0.0022, 0.9459], ["Ga", 0.5354, 0.9767, 0.7889], ["O", 0.4354, 0.4075, 0.862], ["O", 0.5297, 0.7052, 0.9075], ["Ga", 0.2052, 0.2062, 0.7963], ["O", 0.6533, 0.856, 0.6222], ["N", 0.7234, 0.0785, 0.7708], ["Ga", 0.7039, 0.9044, 0.754], ["O", 0.8337, 0.6666, 0.9611], ["O", 0.1683, 0.5605, 0.7318], ["O", 0.2059, 0.3501, 0.7244], ["O", 0.857, 0.1582, 0.8257], ["O", 0.8327, 0.6543, 0.7349], ["Ga", 0.8415, 0.3433, 0.634], ["La", 0.7265, 0.2233, 0.8596], ["Ga", 0.4904, 0.668, 0.9459], ["O", 0.3292, 0.1553, 0.6212], ["O", 0.1661, 0.3296, 0.9641], ["Ga", 0.1934, 0.0288, 0.6906]]}, "structure_after_r2scan": {"lattice_angstrom": [[9.567, 5.524, 0.0], [-9.567, 5.524, 0.0], [0.0, 0.0, 48.094]], "sites_fractional": [["Ga", 0.0014, 0.502, 0.5834], ["Ga", 0.1663, 0.8306, 0.5821], ["Ga", 0.0006, 0.9964, 0.5856], ["Ga", 0.1649, 0.3294, 0.5813], ["Ga", 0.3331, 0.6649, 0.5849], ["Ga", 0.3334, 0.167, 0.5821], ["Ga", 0.4964, 0.5018, 0.585], ["Ga", 0.6649, 0.8348, 0.5845], ["Ga", 0.499, 0.9993, 0.5816], ["Ga", 0.6651, 0.3319, 0.5821], ["Ga", 0.8258, 0.6586, 0.585], ["Ga", 0.8335, 0.1662, 0.5823], ["N", 0.169, 0.6663, 0.5697], ["N", 0.333, 0.0004, 0.5693], ["N", 0.1647, 0.1621, 0.5697], ["N", 0.3322, 0.4985, 0.5699], ["N", 0.4977, 0.8314, 0.5702], ["N", 0.4994, 0.3357, 0.5704], ["N", 0.6647, 0.668, 0.5711], ["N", 0.835, 0.9988, 0.5711], ["N", 0.6657, 0.1658, 0.5692], ["N", 0.8324, 0.4988, 0.5696], ["N", 0.9946, 0.8272, 0.5713], ["N", 0.9989, 0.3317, 0.5693], ["Ga", 0.1674, 0.6663, 0.5295], ["Ga", 0.3333, 0.0001, 0.529], ["Ga", 0.1659, 0.1656, 0.5293], ["Ga", 0.3339, 0.5004, 0.5296], ["Ga", 0.4993, 0.8322, 0.5297], ["Ga", 0.5, 0.3344, 0.5296], ["Ga", 0.6666, 0.667, 0.5302], ["Ga", 0.8338, 0.9995, 0.5301], ["Ga", 0.6667, 0.1668, 0.529], ["Ga", 0.8339, 0.5006, 0.5295], ["Ga", 0.9985, 0.8322, 0.5302], ["Ga", 0.9998, 0.3334, 0.5292], ["N", 0.0, 0.5, 0.5161], ["N", 0.1667, 0.8333, 0.5161], ["N", 0.0, 0.0, 0.5161], ["N", 0.1667, 0.3333, 0.5161], ["N", 0.3333, 0.6667, 0.5161], ["N", 0.3333, 0.1667, 0.5161], ["N", 0.5, 0.5, 0.5161], ["N", 0.6667, 0.8333, 0.5161], ["N", 0.5, 0.0, 0.5161], ["N", 0.6667, 0.3333, 0.5161], ["N", 0.8333, 0.6667, 0.5161], ["N", 0.8333, 0.1667, 0.5161], ["Ga", 0.0, 0.5, 0.4754], ["Ga", 0.1667, 0.8333, 0.4754], ["Ga", 0.0, 0.0, 0.4754], ["Ga", 0.1667, 0.3333, 0.4754], ["Ga", 0.3333, 0.6667, 0.4754], ["Ga", 0.3333, 0.1667, 0.4754], ["Ga", 0.5, 0.5, 0.4754], ["Ga", 0.6667, 0.8333, 0.4754], ["Ga", 0.5, 0.0, 0.4754], ["Ga", 0.6667, 0.3333, 0.4754], ["Ga", 0.8333, 0.6667, 0.4754], ["Ga", 0.8333, 0.1667, 0.4754], ["N", 0.1667, 0.6667, 0.4621], ["N", 0.3333, 1.0, 0.4621], ["N", 0.1667, 0.1667, 0.4621], ["N", 0.3333, 0.5, 0.4621], ["N", 0.5, 0.8333, 0.4621], ["N", 0.5, 0.3333, 0.4621], ["N", 0.6667, 0.6667, 0.4621], ["N", 0.8333, 1.0, 0.4621], ["N", 0.6667, 0.1667, 0.4621], ["N", 0.8333, 0.5, 0.4621], ["N", 0.0, 0.8333, 0.4621], ["N", 1.0, 0.3333, 0.4621], ["Ga", 0.1667, 0.6667, 0.4214], ["Ga", 0.3333, 1.0, 0.4214], ["Ga", 0.1667, 0.1667, 0.4214], ["Ga", 0.3333, 0.5, 0.4214], ["Ga", 0.5, 0.8333, 0.4214], ["Ga", 0.5, 0.3333, 0.4214], ["Ga", 0.6667, 0.6667, 0.4214], ["Ga", 0.8333, 1.0, 0.4214], ["Ga", 0.6667, 0.1667, 0.4214], ["Ga", 0.8333, 0.5, 0.4214], ["Ga", 0.0, 0.8333, 0.4214], ["Ga", 1.0, 0.3333, 0.4214], ["N", 0.0, 0.5, 0.4081], ["N", 0.1667, 0.8333, 0.4081], ["N", 0.0, 0.0, 0.4081], ["N", 0.1667, 0.3333, 0.4081], ["N", 0.3333, 0.6667, 0.4081], ["N", 0.3333, 0.1667, 0.4081], ["N", 0.5, 0.5, 0.4081], ["N", 0.6667, 0.8333, 0.4081], ["N", 0.5, 0.0, 0.4081], ["N", 0.6667, 0.3333, 0.4081], ["N", 0.8333, 0.6667, 0.4081], ["N", 0.8333, 0.1667, 0.4081], ["Ga", 0.0, 0.5, 0.3674], ["Ga", 0.1667, 0.8333, 0.3674], ["Ga", 0.0, 0.0, 0.3674], ["Ga", 0.1667, 0.3333, 0.3674], ["Ga", 0.3333, 0.6667, 0.3674], ["Ga", 0.3333, 0.1667, 0.3674], ["Ga", 0.5, 0.5, 0.3674], ["Ga", 0.6667, 0.8333, 0.3674], ["Ga", 0.5, 0.0, 0.3674], ["Ga", 0.6667, 0.3333, 0.3674], ["Ga", 0.8333, 0.6667, 0.3674], ["Ga", 0.8333, 0.1667, 0.3674], ["N", 0.1667, 0.6667, 0.3541], ["N", 0.3333, 1.0, 0.3541], ["N", 0.1667, 0.1667, 0.3541], ["N", 0.3333, 0.5, 0.3541], ["N", 0.5, 0.8333, 0.3541], ["N", 0.5, 0.3333, 0.3541], ["N", 0.6667, 0.6667, 0.3541], ["N", 0.8333, 1.0, 0.3541], ["N", 0.6667, 0.1667, 0.3541], ["N", 0.8333, 0.5, 0.3541], ["N", 0.0, 0.8333, 0.3541], ["N", 1.0, 0.3333, 0.3541], ["H", 0.3333, 1.0, 0.3329], ["H", 0.1667, 0.1667, 0.3329], ["H", 0.3333, 0.5, 0.3329], ["H", 0.5, 0.8333, 0.3329], ["H", 0.6667, 0.6667, 0.3329], ["H", 0.6667, 0.1667, 0.3329], ["H", 0.8333, 0.5, 0.3329], ["H", 0.0, 0.8333, 0.3329], ["H", 1.0, 0.3333, 0.3329], ["Ga", 0.9991, 0.5023, 0.0035], ["Ga", 0.1697, 0.8361, 0.0004], ["Ga", 0.0003, 0.0008, 0.0002], ["Ga", 0.1669, 0.3322, 0.0027], ["Ga", 0.331, 0.6701, 0.9988], ["Ga", 0.3372, 0.1691, 0.9983], ["Ga", 0.4986, 0.5, 0.9988], ["Ga", 0.6661, 0.8313, 0.0011], ["Ga", 0.505, 0.0043, 0.001], ["Ga", 0.6681, 0.3341, 0.9978], ["Ga", 0.834, 0.6657, 0.9995], ["Ga", 0.8388, 0.1703, 0.9996], ["N", 0.1694, 0.6715, 0.014], ["N", 0.3369, 0.0035, 0.0131], ["N", 0.1675, 0.1649, 0.0134], ["N", 0.3348, 0.5042, 0.0131], ["N", 0.499, 0.8326, 0.0133], ["N", 0.5014, 0.3361, 0.0122], ["N", 0.6656, 0.6637, 0.0129], ["N", 0.8342, 0.9995, 0.0134], ["N", 0.6725, 0.1716, 0.0134], ["N", 0.8308, 0.5006, 0.0137], ["N", 0.0012, 0.8338, 0.013], ["N", 0.0013, 0.3342, 0.0144], ["Ga", 0.1681, 0.6681, 0.0544], ["Ga", 0.334, 0.001, 0.0537], ["Ga", 0.167, 0.1657, 0.054], ["Ga", 0.3345, 0.5016, 0.0538], ["Ga", 0.4994, 0.833, 0.0539], ["Ga", 0.5004, 0.3338, 0.0531], ["Ga", 0.6663, 0.6656, 0.0537], ["Ga", 0.8337, 0.0003, 0.054], ["Ga", 0.6679, 0.1682, 0.0537], ["Ga", 0.8316, 0.4997, 0.054], ["Ga", 0.0, 0.8332, 0.0537], ["Ga", 0.9995, 0.3326, 0.0546], ["N", 0.0, 0.5, 0.0673], ["N", 0.1667, 0.8333, 0.0673], ["N", 0.0, 0.0, 0.0673], ["N", 0.1667, 0.3333, 0.0673], ["N", 0.3333, 0.6667, 0.0673], ["N", 0.3333, 0.1667, 0.0673], ["N", 0.5, 0.5, 0.0673], ["N", 0.6667, 0.8333, 0.0673], ["N", 0.5, 0.0, 0.0673], ["N", 0.6667, 0.3333, 0.0673], ["N", 0.8333, 0.6667, 0.0673], ["N", 0.8333, 0.1667, 0.0673], ["Ga", 0.0, 0.5, 0.108], ["Ga", 0.1667, 0.8333, 0.108], ["Ga", 0.0, 0.0, 0.108], ["Ga", 0.1667, 0.3333, 0.108], ["Ga", 0.3333, 0.6667, 0.108], ["Ga", 0.3333, 0.1667, 0.108], ["Ga", 0.5, 0.5, 0.108], ["Ga", 0.6667, 0.8333, 0.108], ["Ga", 0.5, 0.0, 0.108], ["Ga", 0.6667, 0.3333, 0.108], ["Ga", 0.8333, 0.6667, 0.108], ["Ga", 0.8333, 0.1667, 0.108], ["N", 0.1667, 0.6667, 0.1213], ["N", 0.3333, 1.0, 0.1213], ["N", 0.1667, 0.1667, 0.1213], ["N", 0.3333, 0.5, 0.1213], ["N", 0.5, 0.8333, 0.1213], ["N", 0.5, 0.3333, 0.1213], ["N", 0.6667, 0.6667, 0.1213], ["N", 0.8333, 1.0, 0.1213], ["N", 0.6667, 0.1667, 0.1213], ["N", 0.8333, 0.5, 0.1213], ["N", 0.0, 0.8333, 0.1213], ["N", 1.0, 0.3333, 0.1213], ["Ga", 0.1667, 0.6667, 0.162], ["Ga", 0.3333, 1.0, 0.162], ["Ga", 0.1667, 0.1667, 0.162], ["Ga", 0.3333, 0.5, 0.162], ["Ga", 0.5, 0.8333, 0.162], ["Ga", 0.5, 0.3333, 0.162], ["Ga", 0.6667, 0.6667, 0.162], ["Ga", 0.8333, 1.0, 0.162], ["Ga", 0.6667, 0.1667, 0.162], ["Ga", 0.8333, 0.5, 0.162], ["Ga", 0.0, 0.8333, 0.162], ["Ga", 1.0, 0.3333, 0.162], ["N", 0.0, 0.5, 0.1753], ["N", 0.1667, 0.8333, 0.1753], ["N", 0.0, 0.0, 0.1753], ["N", 0.1667, 0.3333, 0.1753], ["N", 0.3333, 0.6667, 0.1753], ["N", 0.3333, 0.1667, 0.1753], ["N", 0.5, 0.5, 0.1753], ["N", 0.6667, 0.8333, 0.1753], ["N", 0.5, 0.0, 0.1753], ["N", 0.6667, 0.3333, 0.1753], ["N", 0.8333, 0.6667, 0.1753], ["N", 0.8333, 0.1667, 0.1753], ["Ga", 0.0, 0.5, 0.216], ["Ga", 0.1667, 0.8333, 0.216], ["Ga", 0.0, 0.0, 0.216], ["Ga", 0.1667, 0.3333, 0.216], ["Ga", 0.3333, 0.6667, 0.216], ["Ga", 0.3333, 0.1667, 0.216], ["Ga", 0.5, 0.5, 0.216], ["Ga", 0.6667, 0.8333, 0.216], ["Ga", 0.5, 0.0, 0.216], ["Ga", 0.6667, 0.3333, 0.216], ["Ga", 0.8333, 0.6667, 0.216], ["Ga", 0.8333, 0.1667, 0.216], ["N", 0.1667, 0.6667, 0.2293], ["N", 0.3333, 1.0, 0.2293], ["N", 0.1667, 0.1667, 0.2293], ["N", 0.3333, 0.5, 0.2293], ["N", 0.5, 0.8333, 0.2293], ["N", 0.5, 0.3333, 0.2293], ["N", 0.6667, 0.6667, 0.2293], ["N", 0.8333, 1.0, 0.2293], ["N", 0.6667, 0.1667, 0.2293], ["N", 0.8333, 0.5, 0.2293], ["N", 0.0, 0.8333, 0.2293], ["N", 1.0, 0.3333, 0.2293], ["H", 0.3333, 1.0, 0.2505], ["H", 0.1667, 0.1667, 0.2505], ["H", 0.3333, 0.5, 0.2505], ["H", 0.5, 0.8333, 0.2505], ["H", 0.6667, 0.6667, 0.2505], ["H", 0.6667, 0.1667, 0.2505], ["H", 0.8333, 0.5, 0.2505], ["H", 0.0, 0.8333, 0.2505], ["H", 1.0, 0.3333, 0.2505], ["O", 0.5097, 0.5368, 0.7448], ["O", 0.0558, 0.3182, 0.7742], ["Ga", 0.1475, 0.4841, 0.951], ["Ga", 0.6859, 0.7245, 0.8894], ["La", 0.4521, 0.949, 0.7078], ["O", 0.5247, 0.8242, 0.7405], ["Ga", 0.8984, 0.1698, 0.7889], ["O", 0.0985, 0.912, 0.763], ["N", 0.5372, 0.9216, 0.8588], ["O", 0.6725, 0.3386, 0.9599], ["O", 0.759, 0.8228, 0.7804], ["N", 0.6433, 0.9967, 0.6763], ["Ga", 0.7127, 0.2464, 0.7542], ["Ga", 0.5111, 0.2543, 0.807], ["O", 0.3594, 0.7315, 0.6855], ["O", 0.0121, 0.6027, 0.8508], ["La", 0.8546, 0.4978, 0.9307], ["O", 0.6933, 0.0327, 0.9126], ["La", 0.7816, 0.4688, 0.7011], ["O", 0.2267, 0.9258, 0.8521], ["Ga", 0.2497, 0.7752, 0.9356], ["O", 0.288, 0.219, 0.7639], ["O", 0.3233, 0.0879, 0.7202], ["O", 0.0577, 0.4147, 0.9188], ["Ga", 0.0391, 0.631, 0.8141], ["O", 0.4691, 0.5013, 0.9585], ["Ga", 0.6576, 0.0166, 0.6381], ["O", 0.3992, 0.9804, 0.7639], ["O", 0.5082, 0.5119, 0.6234], ["O", 0.9983, 0.983, 0.9602], ["La", 0.3641, 0.6212, 0.7656], ["O", 0.4981, 0.8152, 0.8005], ["Ga", 0.3151, 0.3252, 0.9452], ["Ga", 0.8292, 0.8245, 0.9471], ["N", 0.3303, 0.1731, 0.9587], ["O", 0.1634, 0.3197, 0.6201], ["O", 0.4474, 0.5199, 0.8012], ["O", 0.3383, 0.6145, 0.8471], ["Ga", 0.9452, 0.9282, 0.7694], ["O", 0.6735, 0.3401, 0.621], ["O", 0.8085, 0.1695, 0.6209], ["Ga", 0.3521, 0.4664, 0.8334], ["O", 0.0268, 0.0023, 0.6238], ["O", 0.3943, 0.8983, 0.9142], ["O", 0.8437, 0.8488, 0.9091], ["O", 0.498, 0.0103, 0.6207], ["Ga", 0.1735, 0.1712, 0.6367], ["La", 0.6741, 0.5759, 0.7791], ["O", 0.9688, 0.2929, 0.8727], ["N", 0.0067, 0.495, 0.6223], ["O", 0.8488, 0.1522, 0.9615], ["O", 0.8642, 0.9497, 0.7349], ["O", 0.1847, 0.8438, 0.62], ["O", 0.7354, 0.5861, 0.8858], ["O", 0.5917, 0.4338, 0.6754], ["O", 0.0074, 0.0764, 0.7944], ["O", 0.102, 0.6847, 0.9098], ["Ga", 0.6343, 0.4696, 0.6383], ["O", 0.184, 0.856, 0.9614], ["O", 0.4817, 0.1465, 0.8753], ["O", 0.6398, 0.7058, 0.8511], ["O", 0.1582, 0.4514, 0.6717], ["Ga", 0.6203, 0.5112, 0.8549], ["O", 0.3333, 0.2013, 0.8178], ["O", 0.652, 0.2011, 0.7176], ["O", 0.9083, 0.6436, 0.7939], ["La", 0.9829, 0.1763, 0.9139], ["Ga", 0.8495, 0.8091, 0.7107], ["Ga", 0.1766, 0.6043, 0.6922], ["La", 0.1424, 0.5345, 0.877], ["O", 0.021, 0.625, 0.6881], ["O", 0.649, 0.4011, 0.8302], ["Ga", 0.3378, 0.0015, 0.6343], ["La", 0.3997, 0.3452, 0.7195], ["La", 0.0397, 0.6777, 0.7514], ["O", 0.6041, 0.3101, 0.7729], ["O", 0.0271, 0.0719, 0.8679], ["N", 0.1978, 0.1956, 0.6753], ["N", 0.3156, 0.6618, 0.9568], ["O", 0.8831, 0.4083, 0.7454], ["O", 0.2907, 0.9697, 0.6706], ["O", 0.9444, 0.2387, 0.7092], ["O", 0.0099, 0.5101, 0.966], ["O", 0.2374, 0.2884, 0.9107], ["O", 0.7463, 0.7359, 0.6797], ["Ga", 0.9978, 0.1886, 0.8458], ["O", 0.1728, 0.309, 0.8282], ["Ga", 0.1118, 0.2855, 0.6909], ["La", 0.2776, 0.1753, 0.8696], ["O", 0.165, 0.6443, 0.7894], ["Ga", 0.6834, 0.0014, 0.9504], ["Ga", 0.2828, 0.0515, 0.7579], ["O", 0.8036, 0.6315, 0.6239], ["Ga", 0.5336, 0.8861, 0.8961], ["N", 0.6644, 0.8248, 0.9608], ["Ga", 0.7691, 0.1682, 0.6922], ["Ga", 0.4128, 0.9878, 0.8517], ["Ga", 0.0417, 0.3742, 0.7391], ["Ga", 0.5138, 0.7709, 0.837], ["O", 0.0289, 0.8833, 0.6964], ["O", 0.7314, 0.3152, 0.9025], ["O", 0.8117, 0.3235, 0.6707], ["O", 0.3292, 0.6362, 0.6229], ["Ga", 0.1625, 0.4831, 0.6337], ["O", 0.5323, 0.0128, 0.9633], ["O", 0.5235, 0.0973, 0.8188], ["La", 0.5366, 0.7036, 0.6592], ["O", 0.1704, 0.9918, 0.9086], ["La", 0.5264, 0.1591, 0.9267], ["La", 0.0317, 0.8166, 0.8783], ["La", 0.9981, 0.7729, 0.6513], ["Ga", 0.1725, 0.0079, 0.9457], ["Ga", 0.5313, 0.9884, 0.789], ["O", 0.4334, 0.4193, 0.8619], ["O", 0.5291, 0.7144, 0.9073], ["Ga", 0.1987, 0.2196, 0.7957], ["O", 0.6501, 0.8576, 0.6224], ["N", 0.7189, 0.0883, 0.7707], ["Ga", 0.6992, 0.9137, 0.7544], ["O", 0.8329, 0.6719, 0.9608], ["O", 0.1644, 0.5732, 0.7312], ["O", 0.2076, 0.366, 0.7239], ["O", 0.8542, 0.1762, 0.8251], ["O", 0.8266, 0.6604, 0.7346], ["Ga", 0.8398, 0.3449, 0.6338], ["La", 0.7233, 0.2408, 0.8582], ["Ga", 0.4908, 0.6744, 0.9457], ["O", 0.3263, 0.1564, 0.6212], ["O", 0.1671, 0.3356, 0.964], ["Ga", 0.1966, 0.0405, 0.6914]]}, "definitions": "The barrier for holes is the channel's valence edge less the insulator's, and that for electrons is the insulator's conduction edge less the channel's. By our own rule, the glass's valence edge passes over one filled level for every 20 anions, which in oxides usually puts it 0.2 to 0.7 eV under the highest, and with nitrogen can put it further. Its conduction edge passes over up to as many empty levels that are spread over fewer than ten atoms.", "run_times": ["r²SCAN and HSE06 on the channel's crystal (4 atoms): 11 s on 16 vCPUs (Intel Xeon).", "melt, quench and vibrations of the glass with PET-MAD, 6 runs (114 atoms): 2,826 to 3,160 s each on 4 vCPUs (AMD EPYC).", "r²SCAN relaxation of the glass in the DFT code, 6 runs (114 atoms): 248 to 647 s each on 16 vCPUs (AMD EPYC, Intel Xeon).", "levels of the glass in the DFT code, once with HSE06 and twice with dielectric-dependent PBE0, 6 runs (114 atoms): 462 to 918 s each on 16 vCPUs (AMD EPYC, Intel Xeon).", "melt and quench of the insulator on the channel with PET-MAD, 10 runs (298 atoms): 1,394 to 3,611 s each on 16 vCPUs (AMD EPYC).", "r²SCAN relaxation of the stack in the DFT code, 10 runs (388 atoms): 368 to 933 s each on 16 vCPUs (AMD EPYC, Intel Xeon)."]}